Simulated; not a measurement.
{"formula": "SrAg8Zn4", "space_group": "I4/mmm", "property": "optical response and colour of a metal", "method": {"name": "r²SCAN", "program": "dft", "known_error": "In our tests on 21 metals, its reflectance near 633 nm missed the measured one by 4 percentage points in the median, but by 19 to 28 in copper, TiN and AuAl₂, and in an earlier test by 38 in VN."}, "notes": ["The spectrum is that of independent particles, without local fields or spin–orbit coupling. The free electrons' damping isn't calculated, but taken as 0.1 eV. The transitions between bands are smeared by 0.1 eV, and their lifetimes, which would smooth peaks and dips, are left out.", "A reflectance is a flat surface's at normal incidence, and the colour is that of its mirror reflection in daylight. They and ε are means over polarisations. The film is free-standing and has that mean ε, and the sunlight is AM1.5G. The sphere is far smaller than the wavelength, and a value for a range is a mean over photon energy.", "r²SCAN puts the filled d bands of Ag too high, so any transitions from them begin too low, in a true metal by some tenths of an eV.", "The lowest plasmon is taken as the first energy at which ε₁ rises through zero with an ε₂ under 2, or under 5 if that zero is sharp. The strongest peak of energy loss can lie far higher."], "values": {"unscreened_plasma_energy_of_free_electrons_eV": 6.26, "polarisation_of_plasmon_and_onset": "none, as they are those of the mean ε", "lowest_plasmon_eV": 7.59, "interband_onset_eV": null, "reflectance_percent": {"450 nm": 77, "550 nm": 81, "633 nm": 81, "650 nm": 81}, "permittivity_at_633_nm": {"ε1": -20, "ε2": 12}, "interband_ε2": {"0.5 eV": 105, "0.75 eV": 56, "1 eV": 31, "1.25 eV": 30, "1.5 eV": 20, "2 eV": 10, "3 eV": 3.5, "5 eV": 4.4}, "plasmonic_quality_−ε1/ε2_at_633_nm": 1.7, "colour_CIELAB": {"L*": 92, "a*": -1, "b*": 3, "C*": 3}, "sunlight_absorbed_by_an_opaque_piece_percent": 19, "daylight_through_a_10_nm_film_percent": 33, "width_of_hyperbolic_range_eV": 0.0, "absorption_of_a_small_sphere_in_water_um2_per_um3": {"400 to 700 nm": 19, "700 to 1350 nm": 2.4}, "mean_interband_ε2_from_800_to_2500_nm": 42}, "structure": {"cell": {"a": 9.401, "c": 5.241}, "sites": [["Sr", "2a", 0, 0, 0], ["Ag", "8i", 0.3499, 0, 0], ["Ag", "8j", 0.2773, 0.5, 0], ["Zn", "8f", 0.25, 0.25, 0.25]], "relaxed_in": "r²SCAN", "starting_structure": "a calculated one from the Open Quantum Materials Database"}, "ground_state": {"method": "r²SCAN", "program": "dft", "energy_above_hull_meV_per_atom": 0, "magnetic_order": "none"}, "notes_on_the_results": {"notes": ["The mean ε₁ first rises through zero at 4.16 eV, but with an ε₂ of 3.5 that is too damped to count as a plasmon. With such a loss a zero counts only if its width is under a fifth of its energy, and this one's width is 2.56 eV. The lowest zero that is sharp, or has little loss, is the plasmon at 7.59 eV. By axis, the lowest plasmons are: 7.58 eV (a zero at 4.18 eV is too damped) across c and 7.60 eV (a zero at 4.03 eV is too damped) along c.", "Up to 8 eV, the mean ε₂ of the transitions between bands has a local peak of 4.9 at 4.6 eV. It is already over 1 at 0.3 eV, the lowest energy that is looked at, so no onset is given. A clear window, in which it stays under 1 just above the plasmon, is looked for only where the plasmon lies under 5 eV.", "Between 0.5 and 5 eV, a small sphere of it in water absorbs with its most prominent peak at 3.59 eV, where its cross-section for each volume is 161 μm² per μm³ and ε is −3.3 + 2.3i for the polarisation that absorbs most. The sphere's plasmon needs ε₁ near −3.5 and a small ε₂.", "From 4.03 eV to 4.17 eV, ε₁ is negative for one polarisation and positive for another, and that is the widest of several such stretches. But to count as hyperbolic it has to be larger in size than ε₂ in both, and no such range is 0.05 eV wide. Within that stretch it comes nearest at 4.14 eV, where ε is −0.15 + 3.1i across c and 0.16 + 4.1i along c."]}, "run_times": {"this_property": ["r²SCAN single point with independent-particle optics (13 atoms, 320 k-points, 80-point k-mesh for the optics, 181 bands, k·p interpolation between the k-points): 2.0 min on 4 vCPUs (AMD EPYC)."]}}